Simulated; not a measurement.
{"material": "amorphous Ti₀.₅Zr₀.₅O₁.₄₅N₀.₃₆ on GaN", "family": "amorphous insulators on GaN and silicon carbide", "design": {"channel": "GaN", "host": "Zr", "guest": "Ti", "share": 0.5, "nitrogen": 0.2}, "what": "one periodic stack of amorphous Ti₀.₅Zr₀.₅O₁.₄₅N₀.₃₆ and GaN(0001), with two interfaces", "formula": "Ga120Ti20Zr20H18N136O65", "method": "Quenched from the melt with the learned potential PET-MAD, and partly relaxed in r²SCAN with the channel's inner planes held. The barriers use this stack's line-up, HSE06 edges for the channel, and dielectric-dependent PBE0 edges for the vibrating glass. The channel is two mirrored halves, whose backs are capped with hydrogen and face each other across a gap.", "check_against_measurements": {"summary": "Barriers for holes were compared with 18 photoemission values from three groups, mostly of simple oxides on GaN. A change of insulator within one group's values was 0.63 eV off, against 1.03 eV for predicting no change, but among the metal oxides alone it was hardly better than predicting no change. Barriers for electrons failed the same check (1.6 eV off, no better than no change), and oxynitrides, the interface's own dipole and the other properties are unchecked.", "properties": {"barrier for holes": {"bar": "missed, with an error in a change of 0.63 eV, where 0.5 was allowed and predicting no change gives 1.03", "least_change_taken_as_resolved": "0.65 eV"}}, "failed": {"barrier for electrons": "an error in a change of 1.63 eV, against a bar of 0.50 and 1.60 for predicting no change"}}, "known_limit": "Against 12 measured cases on GaN and SiC, ten of this method's conduction edges were within about 0.8 eV, as often high as low. MgO's was about 3 eV too low, and that of an oxide of Al and Ti 1.5 eV too high. So a change in the barrier for electrons between insulators was no better than predicting none.", "caveats": ["By our own rule, a cell is partly crystallised if its cations' strongest Bragg peak is over half a perfect crystal's. Glassy ones have 0.15 to 0.4 of it, and some lie between.", "The hybrid's gaps of these glasses can miss those of real films by about 2 eV either way. Silica's is 9.9 eV against a measured 8.9 (Afanas'ev and Stesmans, 2000), and MgO's barriers on GaN are 2.3 eV for holes and 0.1 for electrons, against a measured 1.2 and 2.8 (Supardan and colleagues, 2019)."], "against_photoemission": "This very pair wasn't compared. In the check's TiO₂ on GaN, the insulator's conduction edge over the channel's valence edge is 0.53 eV above one group's measured value, and the barrier for holes is 0.34 eV above one group's measured value. In the check's ZrO₂ on GaN, the insulator's conduction edge over the channel's valence edge is 0.32 eV below one group's measured value, and the barrier for holes is 0.75 eV above one group's measured value. Nitrogen moves the valence edge, and this design may miss by another amount.", "quench_ps": 13.8, "partly_crystallised": false, "strongest_bragg_peak_of_the_cations": 0.269, "barriers_ev": {"electrons": 0.583, "holes": 0.079}, "r2scan_gap_at_one_k_point_ev": 1.973, "largest_force_left_ev_angstrom": 0.379, "structure_from_learned_potential": {"lattice_angstrom": [[9.567, 5.524, 0.0], [-9.567, 5.524, 0.0], [0.0, 0.0, 44.006]], "sites_fractional": [["Ga", 0.9998, 0.4911, 0.636], ["Ga", 0.1709, 0.8284, 0.6362], ["Ga", 0.0022, 0.9934, 0.6369], ["Ga", 0.165, 0.3282, 0.6354], ["Ga", 0.3395, 0.6618, 0.637], ["Ga", 0.334, 0.1661, 0.6348], ["Ga", 0.5025, 0.4958, 0.6374], ["Ga", 0.6672, 0.829, 0.6386], ["Ga", 0.5023, 0.996, 0.6394], ["Ga", 0.663, 0.3258, 0.6375], ["Ga", 0.8383, 0.666, 0.6362], ["Ga", 0.8323, 0.1589, 0.6406], ["N", 0.1692, 0.6593, 0.6233], ["N", 0.3368, 0.9981, 0.6236], ["N", 0.1651, 0.1619, 0.6215], ["N", 0.3347, 0.4941, 0.6229], ["N", 0.503, 0.8316, 0.623], ["N", 0.5025, 0.3315, 0.6219], ["N", 0.6698, 0.664, 0.6233], ["N", 0.8342, 0.9949, 0.6239], ["N", 0.6677, 0.1618, 0.6242], ["N", 0.8321, 0.4947, 0.6234], ["N", 0.0048, 0.829, 0.6219], ["N", 0.9963, 0.324, 0.6222], ["Ga", 0.1671, 0.6654, 0.5785], ["Ga", 0.3345, 0.9998, 0.5786], ["Ga", 0.166, 0.1659, 0.5778], ["Ga", 0.3336, 0.4993, 0.5784], ["Ga", 0.501, 0.8338, 0.5788], ["Ga", 0.5009, 0.3338, 0.578], ["Ga", 0.6671, 0.6668, 0.5787], ["Ga", 0.8333, 0.9998, 0.5793], ["Ga", 0.6672, 0.1658, 0.5794], ["Ga", 0.8328, 0.4991, 0.5786], ["Ga", 0.0006, 0.8331, 0.5779], ["Ga", 0.9987, 0.3312, 0.5783], ["N", 0.0, 0.5, 0.564], ["N", 0.1667, 0.8333, 0.564], ["N", 0.0, 0.0, 0.564], ["N", 0.1667, 0.3333, 0.564], ["N", 0.3333, 0.6667, 0.564], ["N", 0.3333, 0.1667, 0.564], ["N", 0.5, 0.5, 0.564], ["N", 0.6667, 0.8333, 0.564], ["N", 0.5, 0.0, 0.564], ["N", 0.6667, 0.3333, 0.564], ["N", 0.8333, 0.6667, 0.564], ["N", 0.8333, 0.1667, 0.564], ["Ga", 0.0, 0.5, 0.5195], ["Ga", 0.1667, 0.8333, 0.5195], ["Ga", 0.0, 0.0, 0.5195], ["Ga", 0.1667, 0.3333, 0.5195], ["Ga", 0.3333, 0.6667, 0.5195], ["Ga", 0.3333, 0.1667, 0.5195], ["Ga", 0.5, 0.5, 0.5195], ["Ga", 0.6667, 0.8333, 0.5195], ["Ga", 0.5, 0.0, 0.5195], ["Ga", 0.6667, 0.3333, 0.5195], ["Ga", 0.8333, 0.6667, 0.5195], ["Ga", 0.8333, 0.1667, 0.5195], ["N", 0.1667, 0.6667, 0.505], ["N", 0.3333, 1.0, 0.505], ["N", 0.1667, 0.1667, 0.505], ["N", 0.3333, 0.5, 0.505], ["N", 0.5, 0.8333, 0.505], ["N", 0.5, 0.3333, 0.505], ["N", 0.6667, 0.6667, 0.505], ["N", 0.8333, 1.0, 0.505], ["N", 0.6667, 0.1667, 0.505], ["N", 0.8333, 0.5, 0.505], ["N", 0.0, 0.8333, 0.505], ["N", 1.0, 0.3333, 0.505], ["Ga", 0.1667, 0.6667, 0.4605], ["Ga", 0.3333, 1.0, 0.4605], ["Ga", 0.1667, 0.1667, 0.4605], ["Ga", 0.3333, 0.5, 0.4605], ["Ga", 0.5, 0.8333, 0.4605], ["Ga", 0.5, 0.3333, 0.4605], ["Ga", 0.6667, 0.6667, 0.4605], ["Ga", 0.8333, 1.0, 0.4605], ["Ga", 0.6667, 0.1667, 0.4605], ["Ga", 0.8333, 0.5, 0.4605], ["Ga", 0.0, 0.8333, 0.4605], ["Ga", 1.0, 0.3333, 0.4605], ["N", 0.0, 0.5, 0.446], ["N", 0.1667, 0.8333, 0.446], ["N", 0.0, 0.0, 0.446], ["N", 0.1667, 0.3333, 0.446], ["N", 0.3333, 0.6667, 0.446], ["N", 0.3333, 0.1667, 0.446], ["N", 0.5, 0.5, 0.446], ["N", 0.6667, 0.8333, 0.446], ["N", 0.5, 0.0, 0.446], ["N", 0.6667, 0.3333, 0.446], ["N", 0.8333, 0.6667, 0.446], ["N", 0.8333, 0.1667, 0.446], ["Ga", 0.0, 0.5, 0.4015], ["Ga", 0.1667, 0.8333, 0.4015], ["Ga", 0.0, 0.0, 0.4015], ["Ga", 0.1667, 0.3333, 0.4015], ["Ga", 0.3333, 0.6667, 0.4015], ["Ga", 0.3333, 0.1667, 0.4015], ["Ga", 0.5, 0.5, 0.4015], ["Ga", 0.6667, 0.8333, 0.4015], ["Ga", 0.5, 0.0, 0.4015], ["Ga", 0.6667, 0.3333, 0.4015], ["Ga", 0.8333, 0.6667, 0.4015], ["Ga", 0.8333, 0.1667, 0.4015], ["N", 0.1667, 0.6667, 0.387], ["N", 0.3333, 1.0, 0.387], ["N", 0.1667, 0.1667, 0.387], ["N", 0.3333, 0.5, 0.387], ["N", 0.5, 0.8333, 0.387], ["N", 0.5, 0.3333, 0.387], ["N", 0.6667, 0.6667, 0.387], ["N", 0.8333, 1.0, 0.387], ["N", 0.6667, 0.1667, 0.387], ["N", 0.8333, 0.5, 0.387], ["N", 0.0, 0.8333, 0.387], ["N", 1.0, 0.3333, 0.387], ["H", 0.3333, 1.0, 0.3638], ["H", 0.1667, 0.1667, 0.3638], ["H", 0.3333, 0.5, 0.3638], ["H", 0.5, 0.8333, 0.3638], ["H", 0.6667, 0.6667, 0.3638], ["H", 0.6667, 0.1667, 0.3638], ["H", 0.8333, 0.5, 0.3638], ["H", 0.0, 0.8333, 0.3638], ["H", 1.0, 0.3333, 0.3638], ["Ga", 0.9992, 0.506, 0.0033], ["Ga", 0.1678, 0.834, 0.9998], ["Ga", 0.011, 0.0093, 0.9993], ["Ga", 0.1642, 0.3356, 0.0006], ["Ga", 0.3309, 0.6666, 0.9978], ["Ga", 0.3345, 0.1673, 0.0002], ["Ga", 0.5004, 0.5114, 0.9977], ["Ga", 0.6713, 0.8456, 0.9993], ["Ga", 0.5051, 0.0081, 0.9991], ["Ga", 0.6681, 0.342, 0.002], ["Ga", 0.832, 0.6713, 0.0022], ["Ga", 0.8386, 0.1803, 0.9977], ["N", 0.1692, 0.6704, 0.0151], ["N", 0.3356, 0.001, 0.0143], ["N", 0.1724, 0.1715, 0.0149], ["N", 0.3326, 0.5022, 0.0138], ["N", 0.4996, 0.837, 0.0125], ["N", 0.4984, 0.3407, 0.0132], ["N", 0.665, 0.6754, 0.0147], ["N", 0.8422, 0.0127, 0.0129], ["N", 0.6702, 0.1742, 0.0146], ["N", 0.8324, 0.5064, 0.0164], ["N", 0.0026, 0.8382, 0.0143], ["N", 0.9996, 0.3395, 0.0155], ["Ga", 0.1679, 0.6676, 0.0592], ["Ga", 0.3339, 0.9999, 0.0588], ["Ga", 0.1674, 0.167, 0.0591], ["Ga", 0.3336, 0.5004, 0.0584], ["Ga", 0.4997, 0.8335, 0.058], ["Ga", 0.4993, 0.3347, 0.0585], ["Ga", 0.6656, 0.6675, 0.0589], ["Ga", 0.8351, 0.0022, 0.0581], ["Ga", 0.6676, 0.1673, 0.0589], ["Ga", 0.8332, 0.5007, 0.0602], ["Ga", 0.0008, 0.8343, 0.0589], ["Ga", 0.9994, 0.3331, 0.0594], ["N", 0.0, 0.5, 0.0736], ["N", 0.1667, 0.8333, 0.0736], ["N", 0.0, 0.0, 0.0736], ["N", 0.1667, 0.3333, 0.0736], ["N", 0.3333, 0.6667, 0.0736], ["N", 0.3333, 0.1667, 0.0736], ["N", 0.5, 0.5, 0.0736], ["N", 0.6667, 0.8333, 0.0736], ["N", 0.5, 0.0, 0.0736], ["N", 0.6667, 0.3333, 0.0736], ["N", 0.8333, 0.6667, 0.0736], ["N", 0.8333, 0.1667, 0.0736], ["Ga", 0.0, 0.5, 0.118], ["Ga", 0.1667, 0.8333, 0.118], ["Ga", 0.0, 0.0, 0.118], ["Ga", 0.1667, 0.3333, 0.118], ["Ga", 0.3333, 0.6667, 0.118], ["Ga", 0.3333, 0.1667, 0.118], ["Ga", 0.5, 0.5, 0.118], ["Ga", 0.6667, 0.8333, 0.118], ["Ga", 0.5, 0.0, 0.118], ["Ga", 0.6667, 0.3333, 0.118], ["Ga", 0.8333, 0.6667, 0.118], ["Ga", 0.8333, 0.1667, 0.118], ["N", 0.1667, 0.6667, 0.1326], ["N", 0.3333, 1.0, 0.1326], ["N", 0.1667, 0.1667, 0.1326], ["N", 0.3333, 0.5, 0.1326], ["N", 0.5, 0.8333, 0.1326], ["N", 0.5, 0.3333, 0.1326], ["N", 0.6667, 0.6667, 0.1326], ["N", 0.8333, 1.0, 0.1326], ["N", 0.6667, 0.1667, 0.1326], ["N", 0.8333, 0.5, 0.1326], ["N", 0.0, 0.8333, 0.1326], ["N", 1.0, 0.3333, 0.1326], ["Ga", 0.1667, 0.6667, 0.1771], ["Ga", 0.3333, 1.0, 0.1771], ["Ga", 0.1667, 0.1667, 0.1771], ["Ga", 0.3333, 0.5, 0.1771], ["Ga", 0.5, 0.8333, 0.1771], ["Ga", 0.5, 0.3333, 0.1771], ["Ga", 0.6667, 0.6667, 0.1771], ["Ga", 0.8333, 1.0, 0.1771], ["Ga", 0.6667, 0.1667, 0.1771], ["Ga", 0.8333, 0.5, 0.1771], ["Ga", 0.0, 0.8333, 0.1771], ["Ga", 1.0, 0.3333, 0.1771], ["N", 0.0, 0.5, 0.1916], ["N", 0.1667, 0.8333, 0.1916], ["N", 0.0, 0.0, 0.1916], ["N", 0.1667, 0.3333, 0.1916], ["N", 0.3333, 0.6667, 0.1916], ["N", 0.3333, 0.1667, 0.1916], ["N", 0.5, 0.5, 0.1916], ["N", 0.6667, 0.8333, 0.1916], ["N", 0.5, 0.0, 0.1916], ["N", 0.6667, 0.3333, 0.1916], ["N", 0.8333, 0.6667, 0.1916], ["N", 0.8333, 0.1667, 0.1916], ["Ga", 0.0, 0.5, 0.2361], ["Ga", 0.1667, 0.8333, 0.2361], ["Ga", 0.0, 0.0, 0.2361], ["Ga", 0.1667, 0.3333, 0.2361], ["Ga", 0.3333, 0.6667, 0.2361], ["Ga", 0.3333, 0.1667, 0.2361], ["Ga", 0.5, 0.5, 0.2361], ["Ga", 0.6667, 0.8333, 0.2361], ["Ga", 0.5, 0.0, 0.2361], ["Ga", 0.6667, 0.3333, 0.2361], ["Ga", 0.8333, 0.6667, 0.2361], ["Ga", 0.8333, 0.1667, 0.2361], ["N", 0.1667, 0.6667, 0.2506], ["N", 0.3333, 1.0, 0.2506], ["N", 0.1667, 0.1667, 0.2506], ["N", 0.3333, 0.5, 0.2506], ["N", 0.5, 0.8333, 0.2506], ["N", 0.5, 0.3333, 0.2506], ["N", 0.6667, 0.6667, 0.2506], ["N", 0.8333, 1.0, 0.2506], ["N", 0.6667, 0.1667, 0.2506], ["N", 0.8333, 0.5, 0.2506], ["N", 0.0, 0.8333, 0.2506], ["N", 1.0, 0.3333, 0.2506], ["H", 0.3333, 1.0, 0.2738], ["H", 0.1667, 0.1667, 0.2738], ["H", 0.3333, 0.5, 0.2738], ["H", 0.5, 0.8333, 0.2738], ["H", 0.6667, 0.6667, 0.2738], ["H", 0.6667, 0.1667, 0.2738], ["H", 0.8333, 0.5, 0.2738], ["H", 0.0, 0.8333, 0.2738], ["H", 1.0, 0.3333, 0.2738], ["Zr", 0.6824, 0.5666, 0.771], ["N", 0.9722, 0.6353, 0.7322], ["O", 0.6793, 0.2378, 0.9099], ["O", 0.9046, 0.9424, 0.8461], ["Zr", 0.6614, 0.123, 0.7188], ["O", 0.737, 0.1045, 0.8783], ["O", 0.4449, 0.1667, 0.7983], ["O", 0.0392, 0.999, 0.9562], ["O", 0.8036, 0.5238, 0.9115], ["O", 0.4946, 0.9411, 0.737], ["O", 0.8253, 0.2156, 0.9551], ["Ti", 0.0368, 0.8022, 0.7033], ["N", 0.1736, 0.9627, 0.7833], ["N", 0.6658, 0.1596, 0.777], ["Zr", 0.8494, 0.8538, 0.9368], ["O", 0.2479, 0.2939, 0.7872], ["Ti", 0.1067, 0.0692, 0.7598], ["O", 0.1391, 0.3069, 0.6778], ["Ti", 0.9794, 0.3047, 0.7024], ["O", 0.5446, 0.0536, 0.9576], ["O", 0.4991, 0.9814, 0.6817], ["O", 0.991, 0.857, 0.9045], ["O", 0.8754, 0.0347, 0.9119], ["Ti", 0.07, 0.9721, 0.8208], ["O", 0.8676, 0.7396, 0.7865], ["Ti", 0.3919, 0.5944, 0.9234], ["O", 0.8926, 0.1926, 0.8296], ["O", 0.7925, 0.4515, 0.7822], ["O", 0.4658, 0.7389, 0.8457], ["O", 0.7188, 0.6951, 0.9086], ["Zr", 0.1198, 0.3277, 0.8253], ["O", 0.3292, 0.2041, 0.6756], ["Ti", 0.5464, 0.1625, 0.8704], ["O", 0.4211, 0.8612, 0.7888], ["Zr", 0.5114, 0.5789, 0.8373], ["Zr", 0.8605, 0.6884, 0.8766], ["O", 0.9788, 0.4288, 0.9079], ["O", 0.2268, 0.8547, 0.7366], ["N", 0.9947, 0.8955, 0.7357], ["Ti", 0.3477, 0.7255, 0.8167], ["O", 0.6743, 0.7339, 0.7336], ["N", 0.5964, 0.6808, 0.7924], ["O", 0.2641, 0.1746, 0.7305], ["Ti", 0.6569, 0.529, 0.9324], ["O", 0.5492, 0.4255, 0.8035], ["O", 0.97, 0.4486, 0.6774], ["Zr", 0.379, 0.8455, 0.8824], ["N", 0.719, 0.6764, 0.8446], ["O", 0.0645, 0.4695, 0.8387], ["N", 0.8265, 0.1439, 0.6846], ["Ti", 0.1517, 0.1557, 0.6959], ["O", 0.6712, 0.369, 0.9595], ["Ti", 0.501, 0.1843, 0.936], ["O", 0.5151, 0.55, 0.9551], ["O", 0.0698, 0.6403, 0.789], ["Zr", 0.193, 0.9664, 0.9245], ["O", 0.5284, 0.8496, 0.9096], ["Zr", 0.3488, 0.8088, 0.7067], ["Zr", 0.8356, 0.9371, 0.7105], ["Ti", 0.0442, 0.7808, 0.765], ["O", 0.7077, 0.8986, 0.9577], ["O", 0.2795, 0.6297, 0.8975], ["O", 0.6688, 0.8117, 0.6808], ["O", 0.2157, 0.1511, 0.9044], ["Zr", 0.1442, 0.635, 0.9316], ["O", 0.0156, 0.3469, 0.7825], ["Zr", 0.0879, 0.2135, 0.9216], ["O", 0.8788, 0.6721, 0.6785], ["O", 0.7107, 0.9391, 0.802], ["N", 0.8466, 0.3303, 0.7297], ["N", 0.4118, 0.0507, 0.9051], ["Ti", 0.774, 0.8112, 0.813], ["O", 0.026, 0.1632, 0.726], ["Ti", 0.8324, 0.3782, 0.936], ["O", 0.6444, 0.3213, 0.6803], ["Zr", 0.2755, 0.4763, 0.7568], ["O", 0.3381, 0.1305, 0.9583], ["O", 0.1031, 0.2831, 0.9622], ["O", 0.1195, 0.4711, 0.7327], ["O", 0.9, 0.539, 0.8575], ["O", 0.4732, 0.0029, 0.8506], ["Ti", 0.8832, 0.0774, 0.8669], ["O", 0.5003, 0.1694, 0.7317], ["Ti", 0.513, 0.6392, 0.7063], ["O", 0.662, 0.468, 0.7298], ["Ti", 0.3747, 0.348, 0.887], ["N", 0.0396, 0.2489, 0.8738], ["O", 0.0201, 0.7891, 0.8399], ["Ti", 0.9672, 0.4662, 0.7591], ["N", 0.9929, 0.0541, 0.7923], ["Zr", 0.3936, 0.0175, 0.7663], ["O", 0.2745, 0.4016, 0.9157], ["O", 0.5116, 0.4994, 0.6794], ["Ti", 0.6482, 0.2834, 0.801], ["Ti", 0.0488, 0.6411, 0.8312], ["O", 0.185, 0.8138, 0.6785], ["O", 0.234, 0.7497, 0.8426], ["Zr", 0.8921, 0.3429, 0.8651], ["Zr", 0.8393, 0.1322, 0.7831], ["O", 0.5099, 0.3493, 0.9165], ["O", 0.9762, 0.5132, 0.9614], ["N", 0.7514, 0.0106, 0.7413], ["N", 0.3221, 0.3821, 0.8444], ["N", 0.4056, 0.6777, 0.736], ["Zr", 0.4696, 0.3157, 0.7103], ["O", 0.8051, 0.6754, 0.9608], ["O", 0.3754, 0.6707, 0.6786], ["N", 0.3039, 0.6344, 0.9552], ["O", 0.1653, 0.8149, 0.9576], ["N", 0.0213, 0.9784, 0.6798], ["Zr", 0.6812, 0.0359, 0.9257], ["Zr", 0.5837, 0.834, 0.7632], ["O", 0.7032, 0.2805, 0.8415], ["O", 0.1891, 0.7974, 0.9014], ["O", 0.2898, 0.5504, 0.8004], ["O", 0.4609, 0.2622, 0.859], ["Zr", 0.8225, 0.4838, 0.7026], ["Ti", 0.363, 0.2703, 0.8178], ["O", 0.4875, 0.5399, 0.886], ["O", 0.2107, 0.1121, 0.8372], ["O", 0.4223, 0.4564, 0.7327]]}, "structure_after_r2scan": {"lattice_angstrom": [[9.567, 5.524, 0.0], [-9.567, 5.524, 0.0], [0.0, 0.0, 44.006]], "sites_fractional": [["Ga", 0.9991, 0.4905, 0.6367], ["Ga", 0.1693, 0.8286, 0.6361], ["Ga", 0.0009, 0.993, 0.6374], ["Ga", 0.1639, 0.3283, 0.6361], ["Ga", 0.3375, 0.6627, 0.6371], ["Ga", 0.333, 0.1659, 0.636], ["Ga", 0.4997, 0.4955, 0.6386], ["Ga", 0.6653, 0.8287, 0.6385], ["Ga", 0.5012, 0.9965, 0.6391], ["Ga", 0.6618, 0.3256, 0.6379], ["Ga", 0.8381, 0.6658, 0.6366], ["Ga", 0.8307, 0.1585, 0.6409], ["N", 0.1673, 0.6591, 0.6232], ["N", 0.3357, 0.9988, 0.6235], ["N", 0.165, 0.1625, 0.622], ["N", 0.3334, 0.4945, 0.6232], ["N", 0.502, 0.8319, 0.6228], ["N", 0.5008, 0.332, 0.6227], ["N", 0.6679, 0.6626, 0.624], ["N", 0.8327, 0.9944, 0.624], ["N", 0.6669, 0.1622, 0.6241], ["N", 0.8317, 0.4942, 0.6237], ["N", 0.0035, 0.8291, 0.6219], ["N", 0.9956, 0.3237, 0.6225], ["Ga", 0.1668, 0.6653, 0.5786], ["Ga", 0.3344, 0.0002, 0.5788], ["Ga", 0.1661, 0.166, 0.5782], ["Ga", 0.3335, 0.4992, 0.5787], ["Ga", 0.5009, 0.8339, 0.5788], ["Ga", 0.5005, 0.3338, 0.5785], ["Ga", 0.6667, 0.6664, 0.5791], ["Ga", 0.8331, 0.9998, 0.5794], ["Ga", 0.6671, 0.1659, 0.5794], ["Ga", 0.8328, 0.499, 0.5789], ["Ga", 0.0005, 0.8333, 0.5781], ["Ga", 0.9987, 0.3312, 0.5786], ["N", 0.0, 0.5, 0.564], ["N", 0.1667, 0.8333, 0.564], ["N", 0.0, 0.0, 0.564], ["N", 0.1667, 0.3333, 0.564], ["N", 0.3333, 0.6667, 0.564], ["N", 0.3333, 0.1667, 0.564], ["N", 0.5, 0.5, 0.564], ["N", 0.6667, 0.8333, 0.564], ["N", 0.5, 0.0, 0.564], ["N", 0.6667, 0.3333, 0.564], ["N", 0.8333, 0.6667, 0.564], ["N", 0.8333, 0.1667, 0.564], ["Ga", 0.0, 0.5, 0.5195], ["Ga", 0.1667, 0.8333, 0.5195], ["Ga", 0.0, 0.0, 0.5195], ["Ga", 0.1667, 0.3333, 0.5195], ["Ga", 0.3333, 0.6667, 0.5195], ["Ga", 0.3333, 0.1667, 0.5195], ["Ga", 0.5, 0.5, 0.5195], ["Ga", 0.6667, 0.8333, 0.5195], ["Ga", 0.5, 0.0, 0.5195], ["Ga", 0.6667, 0.3333, 0.5195], ["Ga", 0.8333, 0.6667, 0.5195], ["Ga", 0.8333, 0.1667, 0.5195], ["N", 0.1667, 0.6667, 0.505], ["N", 0.3333, 1.0, 0.505], ["N", 0.1667, 0.1667, 0.505], ["N", 0.3333, 0.5, 0.505], ["N", 0.5, 0.8333, 0.505], ["N", 0.5, 0.3333, 0.505], ["N", 0.6667, 0.6667, 0.505], ["N", 0.8333, 1.0, 0.505], ["N", 0.6667, 0.1667, 0.505], ["N", 0.8333, 0.5, 0.505], ["N", 0.0, 0.8333, 0.505], ["N", 1.0, 0.3333, 0.505], ["Ga", 0.1667, 0.6667, 0.4605], ["Ga", 0.3333, 1.0, 0.4605], ["Ga", 0.1667, 0.1667, 0.4605], ["Ga", 0.3333, 0.5, 0.4605], ["Ga", 0.5, 0.8333, 0.4605], ["Ga", 0.5, 0.3333, 0.4605], ["Ga", 0.6667, 0.6667, 0.4605], ["Ga", 0.8333, 1.0, 0.4605], ["Ga", 0.6667, 0.1667, 0.4605], ["Ga", 0.8333, 0.5, 0.4605], ["Ga", 0.0, 0.8333, 0.4605], ["Ga", 1.0, 0.3333, 0.4605], ["N", 0.0, 0.5, 0.446], ["N", 0.1667, 0.8333, 0.446], ["N", 0.0, 0.0, 0.446], ["N", 0.1667, 0.3333, 0.446], ["N", 0.3333, 0.6667, 0.446], ["N", 0.3333, 0.1667, 0.446], ["N", 0.5, 0.5, 0.446], ["N", 0.6667, 0.8333, 0.446], ["N", 0.5, 0.0, 0.446], ["N", 0.6667, 0.3333, 0.446], ["N", 0.8333, 0.6667, 0.446], ["N", 0.8333, 0.1667, 0.446], ["Ga", 0.0, 0.5, 0.4015], ["Ga", 0.1667, 0.8333, 0.4015], ["Ga", 0.0, 0.0, 0.4015], ["Ga", 0.1667, 0.3333, 0.4015], ["Ga", 0.3333, 0.6667, 0.4015], ["Ga", 0.3333, 0.1667, 0.4015], ["Ga", 0.5, 0.5, 0.4015], ["Ga", 0.6667, 0.8333, 0.4015], ["Ga", 0.5, 0.0, 0.4015], ["Ga", 0.6667, 0.3333, 0.4015], ["Ga", 0.8333, 0.6667, 0.4015], ["Ga", 0.8333, 0.1667, 0.4015], ["N", 0.1667, 0.6667, 0.387], ["N", 0.3333, 1.0, 0.387], ["N", 0.1667, 0.1667, 0.387], ["N", 0.3333, 0.5, 0.387], ["N", 0.5, 0.8333, 0.387], ["N", 0.5, 0.3333, 0.387], ["N", 0.6667, 0.6667, 0.387], ["N", 0.8333, 1.0, 0.387], ["N", 0.6667, 0.1667, 0.387], ["N", 0.8333, 0.5, 0.387], ["N", 0.0, 0.8333, 0.387], ["N", 1.0, 0.3333, 0.387], ["H", 0.3333, 1.0, 0.3638], ["H", 0.1667, 0.1667, 0.3638], ["H", 0.3333, 0.5, 0.3638], ["H", 0.5, 0.8333, 0.3638], ["H", 0.6667, 0.6667, 0.3638], ["H", 0.6667, 0.1667, 0.3638], ["H", 0.8333, 0.5, 0.3638], ["H", 0.0, 0.8333, 0.3638], ["H", 1.0, 0.3333, 0.3638], ["Ga", 0.9971, 0.5052, 0.0033], ["Ga", 0.1665, 0.8332, 0.0], ["Ga", 0.0102, 0.0096, 0.9993], ["Ga", 0.1635, 0.336, 0.0008], ["Ga", 0.3287, 0.6644, 0.998], ["Ga", 0.3343, 0.1665, 0.0002], ["Ga", 0.5005, 0.5104, 0.9975], ["Ga", 0.6704, 0.8446, 0.9995], ["Ga", 0.5044, 0.0067, 0.9997], ["Ga", 0.666, 0.3385, 0.0024], ["Ga", 0.829, 0.6696, 0.0008], ["Ga", 0.8377, 0.1798, 0.9975], ["N", 0.1675, 0.6695, 0.0153], ["N", 0.3347, 0.0002, 0.0145], ["N", 0.1722, 0.1714, 0.0148], ["N", 0.3327, 0.5013, 0.014], ["N", 0.4983, 0.8354, 0.0127], ["N", 0.4974, 0.3396, 0.0135], ["N", 0.664, 0.6746, 0.0147], ["N", 0.8418, 0.0124, 0.0131], ["N", 0.6697, 0.1722, 0.0152], ["N", 0.83, 0.5058, 0.0162], ["N", 0.0005, 0.8372, 0.014], ["N", 0.9984, 0.3394, 0.0157], ["Ga", 0.1676, 0.6674, 0.0592], ["Ga", 0.3337, 0.9998, 0.0588], ["Ga", 0.1674, 0.167, 0.059], ["Ga", 0.3337, 0.5003, 0.0584], ["Ga", 0.4994, 0.8332, 0.058], ["Ga", 0.499, 0.3346, 0.0585], ["Ga", 0.6656, 0.6674, 0.0587], ["Ga", 0.8351, 0.0024, 0.0581], ["Ga", 0.6677, 0.1671, 0.059], ["Ga", 0.8328, 0.5009, 0.0599], ["Ga", 0.0001, 0.8338, 0.0586], ["Ga", 0.999, 0.3331, 0.0593], ["N", 0.0, 0.5, 0.0736], ["N", 0.1667, 0.8333, 0.0736], ["N", 0.0, 0.0, 0.0736], ["N", 0.1667, 0.3333, 0.0736], ["N", 0.3333, 0.6667, 0.0736], ["N", 0.3333, 0.1667, 0.0736], ["N", 0.5, 0.5, 0.0736], ["N", 0.6667, 0.8333, 0.0736], ["N", 0.5, 0.0, 0.0736], ["N", 0.6667, 0.3333, 0.0736], ["N", 0.8333, 0.6667, 0.0736], ["N", 0.8333, 0.1667, 0.0736], ["Ga", 0.0, 0.5, 0.118], ["Ga", 0.1667, 0.8333, 0.118], ["Ga", 0.0, 0.0, 0.118], ["Ga", 0.1667, 0.3333, 0.118], ["Ga", 0.3333, 0.6667, 0.118], ["Ga", 0.3333, 0.1667, 0.118], ["Ga", 0.5, 0.5, 0.118], ["Ga", 0.6667, 0.8333, 0.118], ["Ga", 0.5, 0.0, 0.118], ["Ga", 0.6667, 0.3333, 0.118], ["Ga", 0.8333, 0.6667, 0.118], ["Ga", 0.8333, 0.1667, 0.118], ["N", 0.1667, 0.6667, 0.1326], ["N", 0.3333, 1.0, 0.1326], ["N", 0.1667, 0.1667, 0.1326], ["N", 0.3333, 0.5, 0.1326], ["N", 0.5, 0.8333, 0.1326], ["N", 0.5, 0.3333, 0.1326], ["N", 0.6667, 0.6667, 0.1326], ["N", 0.8333, 1.0, 0.1326], ["N", 0.6667, 0.1667, 0.1326], ["N", 0.8333, 0.5, 0.1326], ["N", 0.0, 0.8333, 0.1326], ["N", 1.0, 0.3333, 0.1326], ["Ga", 0.1667, 0.6667, 0.1771], ["Ga", 0.3333, 1.0, 0.1771], ["Ga", 0.1667, 0.1667, 0.1771], ["Ga", 0.3333, 0.5, 0.1771], ["Ga", 0.5, 0.8333, 0.1771], ["Ga", 0.5, 0.3333, 0.1771], ["Ga", 0.6667, 0.6667, 0.1771], ["Ga", 0.8333, 1.0, 0.1771], ["Ga", 0.6667, 0.1667, 0.1771], ["Ga", 0.8333, 0.5, 0.1771], ["Ga", 0.0, 0.8333, 0.1771], ["Ga", 1.0, 0.3333, 0.1771], ["N", 0.0, 0.5, 0.1916], ["N", 0.1667, 0.8333, 0.1916], ["N", 0.0, 0.0, 0.1916], ["N", 0.1667, 0.3333, 0.1916], ["N", 0.3333, 0.6667, 0.1916], ["N", 0.3333, 0.1667, 0.1916], ["N", 0.5, 0.5, 0.1916], ["N", 0.6667, 0.8333, 0.1916], ["N", 0.5, 0.0, 0.1916], ["N", 0.6667, 0.3333, 0.1916], ["N", 0.8333, 0.6667, 0.1916], ["N", 0.8333, 0.1667, 0.1916], ["Ga", 0.0, 0.5, 0.2361], ["Ga", 0.1667, 0.8333, 0.2361], ["Ga", 0.0, 0.0, 0.2361], ["Ga", 0.1667, 0.3333, 0.2361], ["Ga", 0.3333, 0.6667, 0.2361], ["Ga", 0.3333, 0.1667, 0.2361], ["Ga", 0.5, 0.5, 0.2361], ["Ga", 0.6667, 0.8333, 0.2361], ["Ga", 0.5, 0.0, 0.2361], ["Ga", 0.6667, 0.3333, 0.2361], ["Ga", 0.8333, 0.6667, 0.2361], ["Ga", 0.8333, 0.1667, 0.2361], ["N", 0.1667, 0.6667, 0.2506], ["N", 0.3333, 1.0, 0.2506], ["N", 0.1667, 0.1667, 0.2506], ["N", 0.3333, 0.5, 0.2506], ["N", 0.5, 0.8333, 0.2506], ["N", 0.5, 0.3333, 0.2506], ["N", 0.6667, 0.6667, 0.2506], ["N", 0.8333, 1.0, 0.2506], ["N", 0.6667, 0.1667, 0.2506], ["N", 0.8333, 0.5, 0.2506], ["N", 0.0, 0.8333, 0.2506], ["N", 1.0, 0.3333, 0.2506], ["H", 0.3333, 1.0, 0.2738], ["H", 0.1667, 0.1667, 0.2738], ["H", 0.3333, 0.5, 0.2738], ["H", 0.5, 0.8333, 0.2738], ["H", 0.6667, 0.6667, 0.2738], ["H", 0.6667, 0.1667, 0.2738], ["H", 0.8333, 0.5, 0.2738], ["H", 0.0, 0.8333, 0.2738], ["H", 1.0, 0.3333, 0.2738], ["Zr", 0.6559, 0.5556, 0.7697], ["N", 0.9745, 0.6375, 0.7317], ["O", 0.6839, 0.2388, 0.9091], ["O", 0.8947, 0.9329, 0.8471], ["Zr", 0.6556, 0.1231, 0.7176], ["O", 0.7193, 0.085, 0.8783], ["O", 0.432, 0.1708, 0.7974], ["O", 0.041, 0.0061, 0.9561], ["O", 0.7848, 0.5242, 0.9113], ["O", 0.4876, 0.9427, 0.7368], ["O", 0.822, 0.2139, 0.9552], ["Ti", 0.0374, 0.8032, 0.7039], ["N", 0.1625, 0.9578, 0.7837], ["N", 0.6497, 0.148, 0.7793], ["Zr", 0.8504, 0.8528, 0.9374], ["O", 0.235, 0.3015, 0.7903], ["Ti", 0.0943, 0.0609, 0.7598], ["O", 0.1364, 0.3057, 0.6785], ["Ti", 0.9746, 0.3022, 0.7032], ["O", 0.5418, 0.0471, 0.9583], ["O", 0.498, 0.986, 0.6814], ["O", 0.9953, 0.8589, 0.9053], ["O", 0.8699, 0.0325, 0.9128], ["Ti", 0.0588, 0.9678, 0.821], ["O", 0.8477, 0.7278, 0.784], ["Ti", 0.3819, 0.5891, 0.9241], ["O", 0.8896, 0.1826, 0.8315], ["O", 0.7638, 0.4409, 0.7816], ["O", 0.4639, 0.7365, 0.8486], ["O", 0.7255, 0.7186, 0.9057], ["Zr", 0.1144, 0.3245, 0.8293], ["O", 0.3264, 0.1988, 0.6771], ["Ti", 0.5346, 0.1488, 0.8699], ["O", 0.4087, 0.8595, 0.7882], ["Zr", 0.512, 0.58, 0.8382], ["Zr", 0.8618, 0.6977, 0.8754], ["O", 0.9709, 0.4366, 0.908], ["O", 0.2216, 0.8599, 0.7357], ["N", 0.9893, 0.893, 0.7357], ["Ti", 0.3531, 0.7302, 0.8179], ["O", 0.6712, 0.7399, 0.7341], ["N", 0.5793, 0.6809, 0.7933], ["O", 0.2593, 0.1876, 0.7321], ["Ti", 0.6309, 0.5338, 0.9245], ["O", 0.5298, 0.4285, 0.8063], ["O", 0.9733, 0.4482, 0.6781], ["Zr", 0.3755, 0.8368, 0.8829], ["N", 0.7186, 0.6767, 0.8429], ["O", 0.053, 0.4622, 0.8409], ["N", 0.8226, 0.1414, 0.6848], ["Ti", 0.1482, 0.1554, 0.6962], ["O", 0.6616, 0.3493, 0.9603], ["Ti", 0.502, 0.1812, 0.9366], ["O", 0.5101, 0.5447, 0.9551], ["O", 0.045, 0.6276, 0.7898], ["Zr", 0.1935, 0.9616, 0.9248], ["O", 0.5174, 0.8369, 0.9119], ["Zr", 0.3439, 0.8132, 0.7057], ["Zr", 0.8316, 0.9396, 0.711], ["Ti", 0.0262, 0.771, 0.7651], ["O", 0.7062, 0.897, 0.9584], ["O", 0.2705, 0.6196, 0.8979], ["O", 0.6634, 0.8109, 0.6809], ["O", 0.214, 0.1469, 0.9047], ["Zr", 0.1353, 0.6289, 0.9315], ["O", 0.9855, 0.3399, 0.7862], ["Zr", 0.0819, 0.2058, 0.9232], ["O", 0.8795, 0.6715, 0.6785], ["O", 0.6948, 0.9353, 0.8032], ["N", 0.841, 0.3269, 0.7297], ["N", 0.4162, 0.0425, 0.9055], ["Ti", 0.7671, 0.8113, 0.811], ["O", 0.0148, 0.1525, 0.726], ["Ti", 0.822, 0.3753, 0.9367], ["O", 0.6444, 0.321, 0.6805], ["Zr", 0.2837, 0.4803, 0.7595], ["O", 0.3394, 0.1282, 0.9584], ["O", 0.1004, 0.2867, 0.9626], ["O", 0.1137, 0.4529, 0.7369], ["O", 0.8928, 0.5393, 0.8581], ["O", 0.4609, 0.991, 0.8497], ["Ti", 0.8728, 0.0689, 0.8681], ["O", 0.4961, 0.172, 0.7323], ["Ti", 0.5161, 0.6482, 0.7061], ["O", 0.6657, 0.4723, 0.7282], ["Ti", 0.3629, 0.3313, 0.8883], ["N", 0.026, 0.2458, 0.8769], ["O", 0.0224, 0.7901, 0.8398], ["Ti", 0.9599, 0.4557, 0.7606], ["N", 0.9663, 0.0269, 0.7912], ["Zr", 0.3846, 0.0164, 0.7661], ["O", 0.2686, 0.3938, 0.9156], ["O", 0.4962, 0.4958, 0.6811], ["Ti", 0.6355, 0.2764, 0.8015], ["Ti", 0.0415, 0.6325, 0.8319], ["O", 0.1847, 0.8174, 0.678], ["O", 0.2288, 0.7389, 0.8429], ["Zr", 0.8796, 0.3368, 0.8671], ["Zr", 0.8254, 0.1253, 0.7847], ["O", 0.5018, 0.3353, 0.9158], ["O", 0.9699, 0.5123, 0.9618], ["N", 0.7439, 0.0125, 0.7417], ["N", 0.3217, 0.3885, 0.8484], ["N", 0.4015, 0.6762, 0.7352], ["Zr", 0.4668, 0.3183, 0.7118], ["O", 0.7999, 0.6777, 0.9599], ["O", 0.3706, 0.6753, 0.6783], ["N", 0.2933, 0.6246, 0.956], ["O", 0.1627, 0.813, 0.958], ["N", 0.0173, 0.979, 0.6802], ["Zr", 0.6737, 0.0272, 0.9263], ["Zr", 0.5736, 0.837, 0.763], ["O", 0.6936, 0.2749, 0.8424], ["O", 0.1871, 0.7932, 0.9016], ["O", 0.2769, 0.5537, 0.8021], ["O", 0.4381, 0.2406, 0.8585], ["Zr", 0.8235, 0.4851, 0.7023], ["Ti", 0.3545, 0.271, 0.8197], ["O", 0.5023, 0.5322, 0.8916], ["O", 0.1791, 0.1272, 0.8365], ["O", 0.447, 0.4659, 0.7407]]}, "definitions": "The barrier for holes is the channel's valence edge less the insulator's, and that for electrons is the insulator's conduction edge less the channel's. By our own rule, the glass's valence edge passes over one filled level for every 20 anions, which in oxides usually puts it 0.2 to 0.7 eV under the highest, and with nitrogen can put it further. Its conduction edge passes over up to as many empty levels that are spread over fewer than ten atoms.", "run_times": ["r²SCAN and HSE06 on the channel's crystal (4 atoms): 11 s on 16 vCPUs (Intel Xeon).", "melt, quench and vibrations of the glass with PET-MAD, 6 runs (107 atoms): 2,692 to 2,924 s each on 4 vCPUs (AMD EPYC).", "r²SCAN relaxation of the glass in the DFT code, 6 runs (107 atoms): 212 to 533 s each on 16 vCPUs (AMD EPYC, Intel Xeon).", "levels of the glass in the DFT code, once with HSE06 and twice with dielectric-dependent PBE0, 6 runs (107 atoms): 325 to 610 s each on 16 vCPUs (AMD EPYC, Intel Xeon).", "melt and quench of the insulator on the channel with PET-MAD, 10 runs (289 atoms): 1,182 to 1,718 s each on 16 vCPUs (AMD EPYC).", "r²SCAN relaxation of the stack in the DFT code, 10 runs (379 atoms): 376 to 1,100 s each on 16 vCPUs (AMD EPYC, Intel Xeon)."]}